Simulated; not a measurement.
{"formula": "BaIrAs2", "space_group": "Cmcm", "property": "optical response and colour of a metal", "method": {"name": "r²SCAN", "program": "dft", "known_error": "In our tests on 21 metals, its reflectance near 633 nm missed the measured one by 4 percentage points in the median, but by 19 to 28 in copper, TiN and AuAl₂, and in an earlier test by 38 in VN."}, "notes": ["The spectrum is that of independent particles, without local fields or spin–orbit coupling. The free electrons' damping isn't calculated, but taken as 0.1 eV. The transitions between bands are smeared by 0.1 eV, and their lifetimes, which would smooth peaks and dips, are left out.", "A reflectance is a flat surface's at normal incidence, and the colour is that of its mirror reflection in daylight. They and ε are means over polarisations. The film is free-standing and has that mean ε, and the sunlight is AM1.5G. The sphere is far smaller than the wavelength, and a value for a range is a mean over photon energy.", "The lowest plasmon is taken as the first energy at which ε₁ rises through zero with an ε₂ under 2, or under 5 if that zero is sharp. The strongest peak of energy loss can lie far higher. Over 8 eV ε₁ often grazes zero, so the plasmon can be many eV wide, and another zero could have counted. Its energy hasn't been tested against measurement."], "values": {"unscreened_plasma_energy_of_free_electrons_eV": 3.71, "least_unscreened_plasma_energy_over_polarisations_eV": 2.95, "polarisation_of_plasmon_and_onset": "along a", "lowest_plasmon_eV": 12.85, "interband_onset_eV": null, "reflectance_percent": {"450 nm": 43, "550 nm": 44, "633 nm": 44, "650 nm": 44}, "permittivity_at_633_nm": {"ε1": 1.5, "ε2": 14}, "interband_ε2": {"0.5 eV": 36, "0.75 eV": 34, "1 eV": 27, "1.25 eV": 18, "1.5 eV": 16, "2 eV": 14, "3 eV": 8.6, "5 eV": 8.0}, "colour_CIELAB": {"L*": 72, "a*": 0, "b*": 1, "C*": 2}, "sunlight_absorbed_by_an_opaque_piece_percent": 48, "daylight_through_a_10_nm_film_percent": 33, "width_of_hyperbolic_range_eV": 0.0, "absorption_of_a_small_sphere_in_water_um2_per_um3": {"400 to 700 nm": 19, "700 to 1350 nm": 9.0}, "mean_interband_ε2_from_800_to_2500_nm": 26}, "structure": {"cell": {"a": 4.655, "b": 17.288, "c": 4.567}, "sites": [["Ba", "4c", 0, 0.1032, 0.25], ["Ir", "4c", 0, 0.309, 0.25], ["As", "4c", 0, 0.4506, 0.25], ["As", "4c", 0, 0.751, 0.25]], "relaxed_in": "r²SCAN", "starting_structure": "a calculated one from the Open Quantum Materials Database"}, "ground_state": {"method": "r²SCAN", "program": "dft", "energy_above_hull_meV_per_atom": 46, "magnetic_order": "none"}, "notes_on_the_results": {"notes": ["The free electrons' plasma energy is 3.71 eV (4.7 along a, 2.9 along b and 3.3 along c). The plasmon is given for light polarised along a, where the crystal conducts best. That polarisation's ε₁ first rises through zero at 1.83 eV, but with an ε₂ of 8.0 that is too damped to count as a plasmon. The lowest zero that is sharp, or has little loss, is the plasmon at 12.85 eV.", "Up to 8 eV, the mean ε₂ of the transitions between bands has a local peak of 8.4 at 5.9 eV. For light polarised along a, the ε₂ of the transitions between bands is already over 1 at 0.3 eV, the lowest energy that is looked at, so no onset is given. A clear window, in which it stays under 1 just above the plasmon, is looked for only where the plasmon lies under 5 eV.", "At 633 nm, by axis, ε is 0.65 + 8.5i along a, −1.2 + 24i along b and 5.2 + 11i along c. Depending on the polarisation, it reflects 38% along a, 57% along b and 38% along c, a contrast of 20 points by the unrounded values.", "The absorption of a small sphere of it in water has no strong, clear peak between 0.5 and 5 eV, but rises to 40 μm² per μm³ by 5 eV. The sphere's plasmon needs ε₁ near −3.5 and a small ε₂.", "From 1.92 eV to 3.44 eV, ε₁ is negative for one polarisation and positive for another, and that is the widest of several such stretches. But to count as hyperbolic it has to be larger in size than ε₂ in both, and no such range is 0.05 eV wide. Within that stretch it comes nearest at 2.94 eV, where ε is 3.1 + 5.3i along a, −4.8 + 8.2i along b and 1.6 + 14i along c."]}, "run_times": {"this_property": ["r²SCAN single point with independent-particle optics (8 atoms, 336 k-points, 72 empty bands): 34 min on 4 vCPUs (AMD EPYC)."]}}